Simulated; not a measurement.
{"material": "amorphous Ho₂Ti₂O₇ on 4H-SiC", "family": "amorphous insulators on GaN and silicon carbide", "design": {"channel": "4H-SiC", "host": "Ti", "guest": "Ho", "share": 0.5, "nitrogen": 0}, "what": "one cell of amorphous Ho₂Ti₂O₇", "formula": "Ho18Ti18O63", "method": "Quenched from the melt with the learned potential PET-MAD, which also gave the vibrations, and relaxed with its cell in r²SCAN (our DFT code). The gap with vibrations is from one snapshot, so its difference from the gap at rest is noisy. A gap is at Γ. It passes over one filled level for every 20 anions, and up to as many empty ones that are spread over fewer than ten atoms. The optical permittivity is from r²SCAN in VASP.", "check_against_measurements": {"summary": "Barriers for holes were compared with 18 photoemission values from three groups, mostly of simple oxides on GaN. A change of insulator within one group's values was 0.63 eV off, against 1.03 eV for predicting no change, but among the metal oxides alone it was hardly better than predicting no change. Barriers for electrons failed the same check (1.6 eV off, no better than no change), and oxynitrides, the interface's own dipole and the other properties are unchecked.", "properties": {"barrier for holes": {"bar": "missed, with an error in a change of 0.63 eV, where 0.5 was allowed and predicting no change gives 1.03", "least_change_taken_as_resolved": "0.65 eV"}}, "failed": {"barrier for electrons": "an error in a change of 1.63 eV, against a bar of 0.50 and 1.60 for predicting no change"}}, "known_limit": "Against 12 measured cases on GaN and SiC, ten of this method's conduction edges were within about 0.8 eV, as often high as low. MgO's was about 3 eV too low, and that of an oxide of Al and Ti 1.5 eV too high. So a change in the barrier for electrons between insulators was no better than predicting none. Where our DFT code holds a lanthanide's 4f shell in the core, it uses pslibrary's PAW files with an added f projector. That projector was set by agreement with VASP, so a repeat in VASP isn't wholly independent.", "caveats": ["The learned potential treated Ho as Y. DFT has Ho with its 4f shell in the core, so the edges leave out any 4f levels.", "By our own rule, a cell is partly crystallised if its cations' strongest Bragg peak is over half a perfect crystal's. Glassy ones have 0.15 to 0.4 of it, and some lie between.", "The hybrid's gaps of these glasses can miss those of real films by about 2 eV either way. Silica's is 9.9 eV against a measured 8.9 (Afanas'ev and Stesmans, 2000), and MgO's barriers on GaN are 2.3 eV for holes and 0.1 for electrons, against a measured 1.2 and 2.8 (Supardan and colleagues, 2019)."], "quench_ps": 14.4, "partly_crystallised": false, "density_g_cm3": 6.211, "optical_permittivity_zz": 4.363, "gap_ev": {"r2scan": 3.778, "hse06": 5.009, "dielectric_dependent_pbe0": 5.576, "dielectric_dependent_pbe0_with_vibrations": 5.139}, "cations": {"Ho": {"anions_around": 7.056, "median_bond_angstrom": 2.302}, "Ti": {"anions_around": 5.167, "median_bond_angstrom": 1.92}}, "largest_force_left_ev_angstrom": 0.055, "structure_from_learned_potential": {"lattice_angstrom": [[10.962, 0.0, 0.0], [0.0, 10.962, 0.0], [0.0, 0.0, 10.962]], "sites_fractional": [["Ho", 0.0797, 0.9512, 0.4573], ["O", 0.6331, 0.5129, 0.7237], ["O", 0.2148, 0.8072, 0.442], ["Ti", 0.7366, 0.9504, 0.3699], ["Ho", 0.3098, 0.7153, 0.9544], ["Ti", 0.6664, 0.2467, 0.4065], ["Ti", 0.3286, 0.1582, 0.3577], ["Ho", 0.3803, 0.283, 0.0588], ["O", 0.4208, 0.8923, 0.9249], ["O", 0.6771, 0.6986, 0.57], ["O", 0.6878, 0.0915, 0.4675], ["Ti", 0.1041, 0.3808, 0.9615], ["O", 0.4988, 0.1356, 0.9945], ["O", 0.9409, 0.4372, 0.8901], ["O", 0.0263, 0.9812, 0.8739], ["Ti", 0.1695, 0.4415, 0.2151], ["Ti", 0.554, 0.6658, 0.6736], ["O", 0.1551, 0.5517, 0.3432], ["Ho", 0.6611, 0.7861, 0.0648], ["Ti", 0.437, 0.5515, 0.1821], ["O", 0.4744, 0.2021, 0.4265], ["O", 0.0242, 0.2254, 0.9217], ["O", 0.3024, 0.0329, 0.4546], ["O", 0.7562, 0.2911, 0.7212], ["Ti", 0.1439, 0.2347, 0.5737], ["Ho", 0.6672, 0.1085, 0.102], ["O", 0.1092, 0.7629, 0.9689], ["O", 0.0627, 0.4977, 0.0831], ["Ti", 0.8909, 0.7115, 0.2979], ["Ho", 0.987, 0.4776, 0.4361], ["Ho", 0.2176, 0.7253, 0.2662], ["O", 0.405, 0.6734, 0.3006], ["O", 0.8705, 0.8949, 0.4448], ["O", 0.398, 0.5844, 0.8063], ["Ho", 0.4157, 0.4145, 0.4553], ["Ho", 0.9511, 0.1851, 0.2887], ["O", 0.733, 0.7804, 0.2678], ["Ho", 0.6005, 0.2101, 0.8267], ["O", 0.6609, 0.943, 0.9315], ["O", 0.1652, 0.4956, 0.8405], ["Ho", 0.2744, 0.7147, 0.5982], ["O", 0.2357, 0.7942, 0.7762], ["O", 0.5415, 0.9457, 0.1462], ["O", 0.8115, 0.8976, 0.7405], ["O", 0.7881, 0.1298, 0.9217], ["Ti", 0.03, 0.5118, 0.7215], ["Ti", 0.8533, 0.291, 0.9488], ["O", 0.2776, 0.5806, 0.1157], ["O", 0.578, 0.5172, 0.299], ["O", 0.5803, 0.8925, 0.4128], ["O", 0.2815, 0.867, 0.1252], ["O", 0.0151, 0.7616, 0.1992], ["Ti", 0.154, 0.1331, 0.8624], ["O", 0.3462, 0.4029, 0.2546], ["O", 0.1195, 0.5856, 0.6122], ["Ti", 0.7327, 0.4185, 0.6311], ["Ho", 0.8717, 0.747, 0.6156], ["O", 0.5165, 0.4313, 0.0858], ["O", 0.8739, 0.518, 0.6196], ["O", 0.1864, 0.3118, 0.0948], ["O", 0.0551, 0.3495, 0.2958], ["O", 0.1846, 0.1258, 0.697], ["O", 0.8655, 0.5523, 0.2665], ["O", 0.9716, 0.6768, 0.791], ["O", 0.8637, 0.8435, 0.0037], ["O", 0.7929, 0.0411, 0.2425], ["Ti", 0.0775, 0.8247, 0.8001], ["O", 0.0473, 0.8553, 0.6378], ["Ho", 0.0823, 0.9324, 0.0811], ["Ho", 0.5754, 0.6943, 0.392], ["O", 0.324, 0.3812, 0.6346], ["Ho", 0.719, 0.4349, 0.1756], ["O", 0.864, 0.2801, 0.113], ["Ho", 0.582, 0.527, 0.9207], ["O", 0.0519, 0.3604, 0.6271], ["O", 0.8198, 0.3154, 0.4036], ["O", 0.0374, 0.1477, 0.4845], ["Ti", 0.395, 0.9885, 0.0811], ["O", 0.9525, 0.6781, 0.4448], ["O", 0.6364, 0.2527, 0.2422], ["Ti", 0.5389, 0.897, 0.813], ["O", 0.6115, 0.3716, 0.5166], ["O", 0.2342, 0.0568, 0.9826], ["O", 0.6026, 0.7317, 0.8294], ["O", 0.0662, 0.0235, 0.2602], ["O", 0.3565, 0.1208, 0.1933], ["O", 0.2442, 0.2795, 0.4395], ["O", 0.4662, 0.3554, 0.8572], ["Ho", 0.4948, 0.0135, 0.536], ["O", 0.7451, 0.5984, 0.0367], ["O", 0.5427, 0.0475, 0.7268], ["Ho", 0.9448, 0.6375, 0.9976], ["O", 0.4477, 0.6058, 0.5464], ["O", 0.2448, 0.2881, 0.878], ["Ti", 0.8328, 0.9587, 0.883], ["O", 0.6987, 0.3515, 0.9591], ["O", 0.4688, 0.8258, 0.6586], ["Ti", 0.3287, 0.4245, 0.7866], ["O", 0.4949, 0.6659, 0.0572]]}, "structure_after_r2scan": {"lattice_angstrom": [[10.836, -0.254, -0.124], [-0.254, 10.917, -0.004], [-0.124, -0.004, 10.942]], "sites_fractional": [["Ho", 0.0837, 0.9481, 0.4577], ["O", 0.6328, 0.5154, 0.7244], ["O", 0.2158, 0.8054, 0.4408], ["Ti", 0.7352, 0.9512, 0.3752], ["Ho", 0.3101, 0.7081, 0.9524], ["Ti", 0.6656, 0.2472, 0.4054], ["Ti", 0.323, 0.151, 0.3595], ["Ho", 0.3753, 0.2747, 0.0619], ["O", 0.4204, 0.8887, 0.9255], ["O", 0.6783, 0.6997, 0.5725], ["O", 0.6825, 0.092, 0.469], ["Ti", 0.1055, 0.3864, 0.9627], ["O", 0.5006, 0.1354, 0.998], ["O", 0.9416, 0.4398, 0.8865], ["O", 0.0296, 0.9843, 0.8764], ["Ti", 0.1681, 0.4418, 0.2167], ["Ti", 0.5534, 0.6652, 0.6746], ["O", 0.1643, 0.5514, 0.3496], ["Ho", 0.6638, 0.7866, 0.0668], ["Ti", 0.4388, 0.551, 0.1796], ["O", 0.4706, 0.2006, 0.4313], ["O", 0.0216, 0.2298, 0.9218], ["O", 0.2977, 0.029, 0.4629], ["O", 0.7444, 0.2917, 0.714], ["Ti", 0.1449, 0.2399, 0.5758], ["Ho", 0.6752, 0.1118, 0.1025], ["O", 0.1126, 0.7651, 0.967], ["O", 0.0561, 0.4961, 0.085], ["Ti", 0.8905, 0.7081, 0.291], ["Ho", 0.9878, 0.4839, 0.436], ["Ho", 0.2235, 0.725, 0.2658], ["O", 0.4105, 0.6766, 0.2954], ["O", 0.8679, 0.9047, 0.4574], ["O", 0.4001, 0.5819, 0.8036], ["Ho", 0.4101, 0.4104, 0.4545], ["Ho", 0.9535, 0.1809, 0.2972], ["O", 0.7345, 0.7808, 0.2692], ["Ho", 0.5977, 0.2101, 0.8285], ["O", 0.6638, 0.9427, 0.935], ["O", 0.168, 0.5005, 0.8399], ["Ho", 0.2781, 0.7116, 0.5936], ["O", 0.2385, 0.7855, 0.7732], ["O", 0.5474, 0.9459, 0.1465], ["O", 0.812, 0.8923, 0.7428], ["O", 0.785, 0.133, 0.9177], ["Ti", 0.0278, 0.5108, 0.7198], ["Ti", 0.8534, 0.2912, 0.9534], ["O", 0.2746, 0.5807, 0.1149], ["O", 0.5837, 0.5237, 0.2879], ["O", 0.5771, 0.8878, 0.4149], ["O", 0.2814, 0.8672, 0.1252], ["O", 0.0185, 0.756, 0.1924], ["Ti", 0.1488, 0.1342, 0.866], ["O", 0.3473, 0.4059, 0.2556], ["O", 0.1156, 0.5879, 0.6087], ["Ti", 0.7266, 0.4232, 0.6289], ["Ho", 0.8746, 0.7485, 0.6134], ["O", 0.5112, 0.4288, 0.0803], ["O", 0.8731, 0.5219, 0.6144], ["O", 0.1826, 0.3128, 0.0994], ["O", 0.0475, 0.3546, 0.2976], ["O", 0.1829, 0.1344, 0.7029], ["O", 0.864, 0.5464, 0.2711], ["O", 0.972, 0.6773, 0.7884], ["O", 0.868, 0.8458, 0.0051], ["O", 0.7933, 0.0429, 0.2472], ["Ti", 0.0838, 0.8242, 0.7994], ["O", 0.0501, 0.8613, 0.6391], ["Ho", 0.0868, 0.931, 0.0831], ["Ho", 0.5793, 0.6908, 0.3934], ["O", 0.3119, 0.3737, 0.6301], ["Ho", 0.7157, 0.4324, 0.1712], ["O", 0.8573, 0.2707, 0.1177], ["Ho", 0.5827, 0.5268, 0.9195], ["O", 0.0473, 0.3612, 0.6239], ["O", 0.8224, 0.3129, 0.4073], ["O", 0.038, 0.1435, 0.4869], ["Ti", 0.4012, 0.988, 0.081], ["O", 0.9565, 0.69, 0.4395], ["O", 0.6315, 0.252, 0.2409], ["Ti", 0.5388, 0.8953, 0.8145], ["O", 0.6107, 0.3813, 0.5047], ["O", 0.2388, 0.0653, 0.9852], ["O", 0.6025, 0.7323, 0.8313], ["O", 0.0708, 0.024, 0.2622], ["O", 0.3599, 0.1168, 0.1972], ["O", 0.2405, 0.2746, 0.4314], ["O", 0.468, 0.3529, 0.8468], ["Ho", 0.4948, 0.0099, 0.5355], ["O", 0.747, 0.6013, 0.0387], ["O", 0.5419, 0.0451, 0.7273], ["Ho", 0.9464, 0.6383, 0.9945], ["O", 0.4447, 0.6015, 0.5428], ["O", 0.2454, 0.296, 0.8871], ["Ti", 0.8357, 0.9597, 0.883], ["O", 0.6998, 0.3544, 0.9607], ["O", 0.4683, 0.8219, 0.6572], ["Ti", 0.3285, 0.4213, 0.7841], ["O", 0.4959, 0.6638, 0.0513]]}, "run_times": ["r²SCAN and HSE06 on the channel's crystal in our DFT code (8 atoms): 8 s on 16 vCPUs (Intel Xeon).", "melt, quench and vibrations of the glass with PET-MAD, 6 runs (99 atoms): 982 to 1,122 s each on 4 vCPUs (Intel Xeon).", "r²SCAN relaxation of the glass in our DFT code, 6 runs (99 atoms): 205 to 442 s each on 16 vCPUs (AMD EPYC, Intel Xeon).", "levels of the glass in our DFT code, once with HSE06 and twice with dielectric-dependent PBE0, 6 runs (99 atoms): 241 to 452 s each on 16 vCPUs (AMD EPYC).", "melt and quench of the insulator on the channel with PET-MAD, 10 runs (279 atoms): 628 to 1,791 s each on 16 vCPUs (AMD EPYC, Intel Xeon).", "r²SCAN relaxation of the stack in our DFT code, 10 runs (375 atoms): 253 to 463 s each on 16 vCPUs (AMD EPYC, Intel Xeon)."]}